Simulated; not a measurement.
{"material": "amorphous Si₆₆Al₁₄Ti₁₂B₈ oxide", "nominal_atomic_percent": {"Al": 4.84, "B": 2.77, "O": 65.4, "Si": 22.84, "Ti": 4.15}, "how_its_cells_were_made": "The learned potential PET-MAD-S 1.6 cooled 6 melts of about 101 atoms (starting temperature 4200 to 4500 K) at 120 K/ps, with its pressure corrected to DFT's, to 45% of their starting temperature, and then to 300 K in a few ps. VASP, in r²SCAN+rVV10 without spin, then relaxed each glass's atoms and volume at 0 K. Springs kept the hot anions from pairing. So fast a quench leaves more disorder than a real glass has, and the composition may really crystallise or unmix.", "cell": "Number 4 of 6. One cell's values scatter about the glass's.", "atoms_in_the_cell": {"Al": 4, "B": 2, "O": 65, "Si": 23, "Ti": 5}, "structure": {"method": "A learned potential's quench, last relaxed in r²SCAN+rVV10 by our DFT code.", "cubic_cell_side_angstrom": 10.841, "positions_angstrom": {"Al": [[8.15, 0.85, 9.04], [5.52, 0.28, 1.66], [9.7, 6.49, 5.54], [2.82, 3.54, 6.39]], "B": [[0.0, 4.07, 6.3], [7.5, 4.7, 3.3]], "O": [[9.76, 6.96, 8.75], [5.29, 0.69, 5.9], [7.32, 7.46, 1.87], [2.68, 2.68, 7.83], [3.86, 2.76, 5.13], [4.88, 10.18, 0.24], [9.79, 4.81, 6.01], [10.63, 4.33, 9.57], [1.91, 2.73, 2.07], [10.7, 0.09, 6.68], [6.63, 9.99, 2.36], [8.19, 6.11, 10.67], [10.2, 2.37, 1.85], [4.68, 6.08, 8.77], [6.66, 9.24, 6.6], [1.88, 9.57, 6.18], [5.67, 6.01, 0.32], [0.54, 9.96, 0.21], [3.65, 7.61, 10.72], [1.9, 0.28, 8.43], [3.19, 7.47, 7.13], [5.89, 3.25, 9.31], [2.65, 6.83, 2.07], [9.61, 10.74, 9.15], [8.24, 7.19, 6.11], [4.31, 9.25, 5.59], [8.74, 2.27, 10.11], [7.5, 4.84, 1.94], [1.81, 2.17, 10.31], [7.68, 1.57, 2.67], [7.81, 2.08, 7.81], [8.54, 1.48, 5.17], [0.92, 0.28, 2.52], [4.14, 1.38, 9.56], [0.4, 2.01, 4.3], [0.67, 8.85, 8.37], [1.28, 4.18, 5.97], [4.65, 0.89, 3.16], [6.15, 2.65, 4.41], [10.44, 2.86, 7.07], [10.72, 6.42, 0.36], [0.35, 8.51, 2.43], [3.85, 4.98, 6.53], [6.09, 1.7, 0.65], [6.12, 3.89, 6.66], [6.6, 8.12, 4.26], [5.93, 8.24, 9.65], [3.91, 5.23, 3.95], [2.64, 7.53, 4.55], [8.03, 4.47, 8.41], [9.19, 8.58, 10.75], [5.62, 6.74, 6.3], [1.18, 5.61, 3.53], [9.03, 0.09, 0.84], [6.85, 10.73, 9.43], [4.01, 3.27, 0.47], [0.24, 7.1, 6.45], [1.87, 4.7, 0.27], [2.68, 9.41, 1.63], [1.35, 6.33, 8.93], [8.39, 3.79, 3.84], [6.57, 5.26, 4.11], [4.85, 8.07, 2.32], [9.67, 6.64, 3.73], [4.72, 10.03, 8.16]], "Si": [[5.26, 10.06, 6.63], [2.4, 3.19, 0.59], [7.11, 6.13, 1.02], [0.81, 5.43, 10.17], [3.52, 8.05, 1.43], [4.99, 6.99, 10.06], [1.12, 9.75, 1.71], [2.7, 6.22, 3.59], [6.83, 7.81, 5.81], [5.53, 9.86, 9.63], [6.37, 8.48, 2.72], [0.35, 7.3, 8.02], [0.67, 1.87, 2.68], [9.84, 10.04, 10.57], [1.07, 10.13, 7.46], [2.95, 8.44, 5.83], [9.4, 7.07, 10.3], [6.82, 3.41, 8.0], [4.34, 6.35, 7.23], [2.63, 1.6, 8.99], [7.74, 2.33, 4.07], [5.08, 2.39, 10.43], [4.87, 1.57, 4.59]], "Ti": [[5.24, 4.46, 5.08], [0.1, 6.72, 2.56], [8.65, 1.77, 1.15], [10.25, 1.52, 5.74], [9.38, 3.39, 8.71]]}}, "density": {"method": "The volume that VASP's r²SCAN+rVV10 gave after the learned potential's quench.", "known_error": "It was 4% from the measured density (root mean square) in 45 oxide glasses and dense films.", "g_per_cm3": 2.68}, "thermal_conductivity": {"method": "Calculated by the harmonic theory of Allen and Feldman, in r²SCAN+rVV10 without spin, by our plane-wave PAW DFT code. That relaxed the cell's atoms again at its volume, to 0.003 eV/Å, and found its force constants by perturbation theory, at 500 eV and Γ. They were interpolated to 4×4×4 wavevectors, with the long-ranged forces of the Born charges. A mode's diffusivity sums its couplings to the others by the heat flux, and we gave that sum's delta function a Gaussian's standard deviation of 1.5 meV, which is four spacings of the lower half of the modes. The modes have Bose–Einstein statistics, and the structure is frozen at every temperature. Anharmonicity, the long free paths of sound waves, any electrons' heat and a film's interfaces are left out.", "known_error": "It usually reads low, and it failed its check on films. For about 55 bulk oxide glasses at room temperature, it gave a median 0.8 of the measured value, and 0.65 to 1.1 for eight in ten. About a quarter of those were measured as diffusivities, which we multiplied by our own heat capacities. For 19 oxide and nitride films the median was 0.8 too, but that range was 0.5 to 1.6, and it predicted the changes between one laboratory's films no better than assuming none. In–Zn and In–Ga–Zn oxides read 0.45 to 0.75, and no oxide of Hf or Zr could be checked. Other temperatures are nearly unchecked, and the cold values can be much lower still, as Si₃N₄'s was at 100 K.", "cautions": ["Some of these results are doubtful; see the notes after them."], "at_300_k_w_per_m_k": 0.954, "along_x_y_and_z_at_300_k_w_per_m_k": [0.847, 0.963, 1.05], "by_temperature_w_per_m_k": {"100 K": 0.48, "150 K": 0.663, "200 K": 0.791, "250 K": 0.884, "300 K": 0.954, "400 K": 1.05, "500 K": 1.11, "600 K": 1.15}, "notes_on_the_results": {"cautions": ["In this cell, some interpolated modes away from Γ are imaginary, and are left out."]}}, "dielectric_response": {"method": "Perturbation theory in r²SCAN+rVV10 by our DFT code, on a shifted 2×2×2 mesh, with the ions' part from the harmonic modes at Γ. One soft mode can dominate that part in a cell.", "known_error": "These weren't themselves checked against measurements. In 356 oxide cells both constants were a median 2% above those of a method in VASP, whose static constant erred by about 25% against measured oxides. That one was 1.6 to 1.8 times too high for five of nine films with much La or Zr, and only 0.4 to 0.6 of the four highest measured constants, those of Nb₂O₅, SrTa₂O₆, LaLuO₃ and a bismuth borate.", "electronic_dielectric_constant": 2.68, "static_dielectric_constant": 5.87, "mean_born_charges_e": {"Al": 2.78, "B": 2.23, "O": -1.75, "Si": 3.4, "Ti": 4.01}}, "run_times": ["r²SCAN+rVV10 relaxation, perturbation theory with a field and Allen–Feldman sums in our DFT code (99 atoms): 491 s on 16 vCPUs (AMD EPYC)."]}